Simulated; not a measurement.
{"step": "SiH3SiH2* → SiH3* + SiH2*", "face": "CoSi₂(111)", "about": "Part of a network of reactions for the thermal atomic layer deposition of CoSi2 on itself. The slab was cut from the crystal at rev-vdW-DF2's lattice (a = 5.349 Å), and is 10.7 Å thick, with its lowest 50% of atoms held and Si outermost. In rev-vdW-DF2 it had the lowest surface energy of 18 endings of 9 low-index faces that aren't polar, each in its smallest cell, at chemical potentials midway between those of the film's equilibria with its two neighbouring solids. In rev-vdW-DF2's tests of this slab with Cl, CO and an adatom, a finer k-mesh than the energies' moved an energy of adsorption by up to 0.02 eV (1.6%), a wider cell (where the site was the same) by 0.01 eV (1.2%), and more held layers by 0.09 eV (7.5%), where the percentages are of those energies' mean size.", "method": "Plane-wave PAW DFT in our DFT code. rev-vdW-DF2 made the structures and vibrations, from starts that learned potentials proposed, and r²SCAN+rVV10, optB88-vdW and RPBE are single points on those structures. optB88-vdW is close kin to rev-vdW-DF2, so their agreement shows little, and RPBE has no dispersion, so it binds large fragments too weakly. A star marks what is adsorbed. Each fragment is alone in its cell on a clean face, where a film that grows is crowded and rough. Energies are electronic, with no zero-point energy unless they say so. The slab is Co36Si72, with its lowest 54 atoms held, in a cell of 1.12 nm² by 27.5 Å, with a dipole correction. Its k-mesh is 2×2 shifted for structures and 3×3 shifted for energies, which are extrapolated from a Gaussian smearing of 0.2 eV. Each energy had a search for lower electronic states. rev-vdW-DF2's also tested for a magnet, and the other methods have spin only where it found one. Wavenumbers are with the slab held still, so by the reduced mass the stretch of a bond to one of its atoms is too low, by up to about half where that atom is much the lighter. Reactants and products are each at their lowest found, and apart, from runs that aren't among those timed here. Atoms count as bonded within 1.22 times the sum of their covalent radii plus 0.1 Å, and hollows of different stacking aren't told apart.", "search": "The learned potential PET-MAD began 18 scans and 40 guesses with the bonds half made, and refined the lowest, which it also tried at 24 other places. Another learned potential climbed from 32 copies of the lowest tops. A second search began from a low pose of SiH3SiH2* that DFT had relaxed, and DFT also tried pulling that apart. DFT tried 3 of the lowest paths, and a lower one may exist. Moves between sites and conformers are taken to be faster than the step. One calculator jumped between all these structures, which is the likely cause of any warning on its trajectory's energy.", "known_errors": ["Against 15 barriers of small molecules on Ru, Rh, Ir and NiAl, derived from measurements (three are those of functionals that match molecular beams, one of them RPBE), the mean absolute error was 0.41 eV (46% of the mean size) in rev-vdW-DF2, 0.50 (55%) in r²SCAN+rVV10, 0.35 (39%) in optB88-vdW and 0.16 (18%) in RPBE. On average rev-vdW-DF2 put the 7 from the gas 0.56 eV (77%) too low, the 5 splittings on the surface 0.29 eV (31%) too low and the 3 recombinations 0.28 eV (22%) too high. In rev-vdW-DF2, 29 differences between them of over 0.2 eV (0.87 on average) were 58% off, and 86% had the right sign. So rev-vdW-DF2 missed our pass mark (0.2 eV and 25%, with differences under 50% off and 85% right in sign). RPBE met it. Trends between faces are barely tested. No measured case had a halogen, a precursor or a large ligand, or was on Mo or a silicide.", "A random 162 steps were searched again on PET-MAD alone, about three times as hard and from another seed. In rev-vdW-DF2 its top was over 0.1 eV lower (about 14% of a typical barrier) in 24, and that much higher in 11. Only 10 of the lower ones were converged saddles that lead to the products, and those were at most 0.5 eV lower.", "As a test of the program alone, VASP made r²SCAN+rVV10 single points on the same structures for 1099 steps of smaller fragments without spin. Its barriers differed from our DFT code's by a mean 0.004 eV (0.6% of their mean size), and by at most 0.03."], "outcome": "In DFT a rough band between a minimum of the reactants and one of the products showed no saddle above both, so the top is the highest minimum on it.", "top_above_the_reactants_eV": {"rev-vdW-DF2": 0.05, "r²SCAN+rVV10": 0.05, "optB88-vdW": 0.01, "RPBE": 0.14, "range": "0.13 eV, of values near zero (0.04 eV without RPBE)"}, "reaction_energy_eV": {"rev-vdW-DF2": -0.35, "r²SCAN+rVV10": -0.26, "optB88-vdW": -0.44, "RPBE": -0.35, "range": "0.18 eV, 51% of their mean size (0.18 eV without RPBE)", "signs": "agree"}, "rates": {"about": "By transition-state theory, at kT/h over the highest in free energy of the top and the two sides, with no tunnelling, diffusion or count of equivalent paths. Where two fragments meet, a constant is per site, and is to be multiplied by both coverages. The adsorbate's atoms vibrate harmonically on a rigid slab, with imaginary modes and those under 50 cm⁻¹ raised to that, which understates the entropy of what is loosely bound.", "°C": [200, 300, 400], "forward": {"rev-vdW-DF2_zero_point_change_to_the_top_eV": 0.01, "rev-vdW-DF2_prefactor_over_the_top_at_300_°C_per_s": "1.5e+13", "log10_rate_constant_per_s": {"rev-vdW-DF2": [12.4, 12.6, 12.8], "r²SCAN+rVV10": [12.5, 12.7, 12.8], "optB88-vdW": [12.9, 13.0, 13.1], "RPBE": [11.5, 11.9, 12.2], "range": [1.4, 1.1, 0.9], "range_without_RPBE": [0.5, 0.4, 0.3]}}, "backward": {"rev-vdW-DF2_zero_point_change_to_the_top_eV": -0.02, "rev-vdW-DF2_prefactor_over_the_top_at_300_°C_per_s": "6.5e+12", "log10_rate_constant_per_s": {"rev-vdW-DF2": [8.6, 9.4, 9.9], "r²SCAN+rVV10": [9.6, 10.2, 10.7], "optB88-vdW": [8.0, 8.9, 9.6], "RPBE": [7.7, 8.7, 9.3], "range": [1.9, 1.5, 1.4], "range_without_RPBE": [1.6, 1.3, 1.1]}}}, "in_rev-vdW-DF2": {"apart": {"SiH3SiH2*": "Si to 1 Co and 1 Si (×2); H to 1 Co and 1 Si", "SiH2*": "Si to 1 Co and 2 Si", "SiH3*": "Si to 1 Co and 3 Si"}, "along_the_path": {"before": {"eV_against_the_top_on_the_structures_mesh": -0.07, "parting_Si1–Si4_Å": 2.53, "bonded": "Si to 1 Co and 1 Si (×2); H to 1 Co and 1 Si"}, "top": {"eV_against_the_top_on_the_structures_mesh": 0.0, "parting_Si1–Si4_Å": 3.62, "bonded": "Si to 1 Co and 2 Si; Si to 1 Co and 1 Si; H to 1 Co"}, "after": {"eV_against_the_top_on_the_structures_mesh": 0.0, "parting_Si1–Si4_Å": 3.62, "bonded": "Si to 1 Co and 2 Si; Si to 1 Co and 1 Si; H to 1 Co"}}, "at_the_top": {"bonds_to_the_slab_Å": {"Si1–Co(s)": [2.27], "Si1–Si(s)": [2.33, 2.89], "Si4–Si(s)": [2.29], "Si4–Co(s)": [2.4], "H6–Co(s)": [1.6]}, "own_bonds_Å": {"Si1–H2": 1.5, "Si1–H3": 1.5, "Si4–H5": 1.49, "Si4–H6": 1.71, "Si4–H7": 1.5}, "bader_charge_e": -0.0, "bader_charges_e": {"Si1": 1.43, "H2": -0.64, "H3": -0.64, "Si4": 1.57, "H5": -0.63, "H6": -0.46, "H7": -0.63}, "work_function_eV": {"clean": 5.15, "with_it": 4.76}, "d_band_centre_of_the_bonded_atoms_when_clean_eV": -1.26, "largest_move_of_a_slab_atom_Å": 0.32, "wavenumbers_cm-1": "12i 85 180 190 315 323 332 425 460 503 534 548 597 886 915 1063 1512 2095 2109 2125 2155", "structure_Å": "Si1 0.00 0.00 1.61; H2 -0.72 -0.92 2.55; H3 0.73 1.02 2.43; Si4 -1.69 3.19 1.83; H5 -1.23 4.38 2.61; H6 -3.09 3.81 1.08; H7 -2.38 2.19 2.71; Co(s) -0.57 0.24 -0.58; Si(s) -0.46 2.40 0.07; Si(s) 1.44 -0.95 0.04; Co(s) -2.52 3.53 -0.39"}}, "notes": ["Another path has a saddle in rev-vdW-DF2, at +0.39 eV from this top."], "doubts": ["Some of these results are doubtful; see the notes after them."], "notes_on_the_results": {"doubts": ["SiH3SiH2* is 0.34 eV higher in rev-vdW-DF2 in the lowest pose found with no bond past the usual limit."]}, "run_times": ["a search for a fragment's poses with the learned potential PET-MAD (115 atoms): 325 s on 16 vCPUs (AMD EPYC).", "a search for a step's saddles with the learned potential PET-MAD, 2 runs (115 atoms): 806 to 1,391 s each on 16 vCPUs (AMD EPYC).", "rev-vdW-DF2 search for a saddle and its ends in our DFT code, with the learned potential PET-MAD choosing the steps, 4 runs (115 atoms): 428 to 1,812 s each on 16 vCPUs (AMD EPYC, Intel Xeon).", "rev-vdW-DF2 relaxation of a slab in our DFT code (108 atoms): 32 s on 16 vCPUs (AMD EPYC).", "rev-vdW-DF2 single point on a slab in our DFT code, with a search for lower electronic states, 3 runs (108 to 115 atoms): 19 to 656 s each on 16 vCPUs (AMD EPYC).", "r²SCAN+rVV10 single point on a slab in our DFT code, with a search for lower electronic states, 2 runs (108 to 115 atoms): 115 to 196 s each on 16 vCPUs (AMD EPYC).", "optB88-vdW single point on a slab in our DFT code, with a search for lower electronic states, 2 runs (108 to 115 atoms): 45 to 117 s each on 16 vCPUs (AMD EPYC, Intel Xeon).", "RPBE single point on a slab in our DFT code, with a search for lower electronic states, 2 runs (108 to 115 atoms): 34 to 35 s each on 16 vCPUs (AMD EPYC).", "searches for saddles and their ends with a learned potential, and not DFT (115 atoms): 17 s on one shared H100.", "rev-vdW-DF2 force constants of an adsorbate by finite differences in our DFT code, 2 runs (115 atoms): 266 to 283 s each on 16 vCPUs (AMD EPYC)."]}